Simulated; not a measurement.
{"material": "anatase TiO₂ with 1 La for Ti and 1 P for Ti in 8 formula units, in the lowest arrangement found, stress-free", "wanted": "its permittivity, soft modes and gap, as a capacitor's dielectric", "series": ["anatase TiO₂ with 1 M for Ti and 1 P for Ti in 8 formula units, in the lowest arrangement found, stress-free: M changes", "anatase TiO₂ with 1 La for Ti in 8 formula units, made neutral, in the lowest arrangement found, stress-free: what makes it neutral changes", "anatase TiO₂ with 1 La for Ti and 1 M for Ti in 8 formula units, in the lowest arrangement found, stress-free: M changes", "anatase TiO₂ with n times 1 La for Ti and 1 P for Ti, in the lowest arrangement found, stress-free: the share changes"], "method": "Plane-wave PAW DFT in VASP 6.6.1 (a patched build, r10 and r13), at 0 K and without spin, in a neutral periodic cell, Ti₆LaPO₁₆. It has a cutoff of 600 eV, mostly the GW potentials, a correction for Pulay stress, and 8 k-points, moved a quarter of a step off Γ. The learned potential PET-MAD relaxed all 3 distinct arrangements of the added and missing atoms. It then searched for distortions from 40 shaken starts, and PBEsol relaxed its lowest 3 minima and went on from the lowest. Each functional relaxed the atoms and the lattice itself, and went on downhill wherever a vibration at Γ was unstable, alone or with a strain, whose stiffness was taken from the learned potential. So only distortions with this cell's period were tried. Since the functionals then had different forms of the anatase cell, PBEsol relaxed another functional's form too. That gave no minimum of this phase over 0.5 meV per formula unit below the one that each functional already had, which may be such a form itself. Force constants are by central differences: along all 69 directions in PBEsol, and along the soft and polar ones (24 in r²SCAN+rVV10 and 29 in the LDA) in the others, with PBEsol's between the rest. Optical permittivities and Born charges are by perturbation theory, which VASP doesn't have for meta-GGAs. So each permittivity that is labelled r²SCAN+rVV10 has that functional's structure and forces, but PBEsol's optical part and Born charges on that structure. For fields of 1 MV/cm, the atoms are relaxed at fixed strain under the field's forces on their zero-field Born charges, with the symmetry that the field leaves. Gaps are on a finer mesh through Γ. A hybrid's is for the r²SCAN+rVV10 structure, as PBEsol's gap there plus the hybrid's change from it on a coarse mesh. The dielectric-dependent hybrid is PBE0 with its share of exact exchange set to 1 over PBEsol's mean optical permittivity there.", "definitions": "Permittivities are relative and at fixed strain, for one domain with classical ions at 0 K, and have no part from moving walls, hopping defects or carriers. a, b and c are the conventional axes of the ideal anatase structure, as this cell deforms them. Where it shears them, values along a, b and c are along the three perpendicular directions that lie nearest to them. A mean is a third of the trace. A numerical range is for every force constant being 0.1 eV/Å² stiffer or softer, and a permittivity is given as over a value where a direction that carries a dipole is too flat to resolve. The permittivity between two fields is the change in electric displacement over the change in field, each applied to the relaxed cell. An axis's soft mode is the lowest transverse vibration that gives at least a tenth of the ions' permittivity along it, or else the one that gives most. Where several give about a tenth, a slight change in the forces can change which that is. A negative frequency is an imaginary one. A polar distortion is one that allows a polarisation which the ions on their ideal sites wouldn't, and may be only a dopant's off-centring. Shifts are from the nearest ideal sites, less the anions' mean shift. Their polarisation has no part from the electrons, and includes that of the atoms that move around a dopant or vacancy, which isn't ferroelectricity. Space groups hold within 0.012 Å, and coordinations are Hoppe's effective ones. A cell's framework is the bonds of the cations on Ti's sites, up to 1.3 times each one's mean length. The cell counts as its phase while it keeps most of the ideal framework's bonds, gains few others, and keeps roughly its shape, so it may be tilted, distorted, or rebuilt around a dopant.", "known_errors": ["Against measurements, where the first method is judged by marks that were set beforehand. In these checks alone, a cell with any polar distortion counts as having a 1/ε of 0, since none of the measured crystals is ferroelectric.", "1/ε of rutile, anatase, SnO₂ and GeO₂ at room temperature, in r²SCAN+rVV10, PBEsol and the LDA: 7 values are off by a mean 27%, 31% and 21%, or with signs −23%, −31% and −19% (mark 20%). That misses.", "1/ε of rutile, titanates and BaZrO₃ under 50 K, in r²SCAN+rVV10, PBEsol and the LDA: 6 values are off by a mean 32%, 49% and 31%, or with signs −27%, −49% and −2.7% (mark 20%). That misses.", "1/ε between undoped oxides or their axes, in r²SCAN+rVV10, PBEsol and the LDA: 20 changes are off by 23%, 24% and 26% of their mean size (mark 50%); the sign is right in 20, 20 and 20 of 20 (mark 80%). That passes. Scored again afterwards, with each polar cell's own permittivity: 20 changes are off by 24%, 26% and 26% of their mean size; the sign is right in 20, 19 and 20 of 20.", "1/ε with doping or alloying, in rutile, perovskites and MgO, where Al in rutile has only a sign, in r²SCAN+rVV10, PBEsol and the LDA: 7 changes are off by 132%, 122% and 136% of their mean size (mark 50%); the sign is right in 8, 5 and 7 of 10 (mark 80%). That misses. Scored again afterwards, with each polar cell's own permittivity: 7 changes are off by 62%, 72% and 63% of their mean size; the sign is right in 8, 6 and 7 of 10.", "SrTiO₃'s permittivity between ±1 MV/cm at room temperature, from a fit that is probably extrapolated, and which of two directions in rutile a field lowers more, in r²SCAN+rVV10, PBEsol and the LDA: 1 value is off by 39%, 54% and 17%, or with signs 39%, 54% and 17% (mark 30%); the sign is right in 1, 1 and 1 of 1 (mark 100%). That misses.", "Undoped oxides' soft modes at room temperature, in r²SCAN+rVV10, PBEsol and the LDA: 11 values are off by a mean 17%, 27% and 15%, or with signs −14%, −27% and −9% (mark 15%). That misses.", "Undoped oxides' lattice constants at room temperature, in r²SCAN+rVV10, PBEsol and the LDA: 12 values are off by a mean 0.2%, 0.3% and 1.2%, or with signs −0.2%, −0.3% and −1.2% (mark 0.5%). That passes.", "Undoped oxides' optical permittivity, which for the first method is PBEsol's on its structure, in r²SCAN+rVV10, PBEsol and the LDA: 7 values are off by a mean 15%, 16% and 15%, or with signs 15%, 16% and 15% (mark 10%). That misses.", "Undoped oxides' gaps, mostly optical ones, in HSE06, the dielectric-dependent hybrid, r²SCAN+rVV10, PBEsol and the LDA: 18 values are off by a mean 8%, 6%, 29%, 42% and 40%, or with signs −2.6%, 3.0%, −29%, −42% and −40% (mark 10%); 11 changes are off by 38%, 20%, 38%, 48% and 43% of their mean size (mark 50%); the sign is right in 10, 11, 10, 9 and 10 of 11 (mark 80%). That passes.", "A ferroelectric cell's permittivity is that of one frozen domain. So a dopant or strain that makes it more polar can lower it here, and yet raise it at room temperature, by bringing the Curie point nearer. No such permittivity has a check against measurements.", "A finer k-mesh moved a soft mode's force constant by up to 0.1 eV/Å² in rutile, anatase and SrTiO₃, which is about 3% of a permittivity of 100, and 30% of one of 1,000. Equivalent axes can differ by as much. Four cases were repeated whole on finer meshes, which moved their gaps by under 1%.", "In the first 63 repeats in Quantum ESPRESSO, with other potentials, PBEsol's 1/ε differed by a median 3%. Soft crystals differed more: KTaO₃'s permittivity was about 330 here and 2,500 there, and BaO's 109 and 75.", "A doped cell is one arrangement, and not an average over them. So the arrangement, and the cell's shape, can decide the sign of a change, and of a trend with the share.", "The learned potential slightly favours polar forms. Of the first 135 cells that were searched again from another seed, two ended lower, by 1 and 4 meV per formula unit. "], "doubts": ["Some of these results are doubtful; see the notes after them."], "static_permittivity_along_a_b_c": {"r²SCAN+rVV10": [37.7, 28.4, 18.0], "PBEsol": [27.0, 27.1, 16.4], "LDA": [31.2, 26.0, 19.7]}, "mean_static_permittivity": {"r²SCAN+rVV10": 28.0, "PBEsol": 23.5, "LDA": 25.6}, "principal_static_permittivities": {"r²SCAN+rVV10": [17.9, 27.7, 38.4], "PBEsol": [16.3, 25.8, 28.4], "LDA": [19.5, 25.6, 31.9]}, "optical_permittivity_along_a_b_c": {"PBEsol on the r²SCAN+rVV10 structure": [5.46, 4.79, 4.77], "PBEsol": [5.19, 4.68, 4.71], "LDA": [5.55, 4.86, 4.85]}, "along each form's most polarisable axis (a in r²SCAN+rVV10 and the LDA, by r²SCAN+rVV10's values; b in PBEsol)": {"static_permittivity's_numerical_range": {"r²SCAN+rVV10": [36.4, 39.2], "PBEsol": [26.6, 27.7], "LDA": [30.4, 32.3]}, "permittivity_between_fields_of_±1_MV_per_cm": {"r²SCAN+rVV10": 37.8, "PBEsol": 27.2, "LDA": 31.2}, "polarisation_gained_in_each_field_uC_per_cm2": {"r²SCAN+rVV10": [2.91, 3.6], "PBEsol": [2.24, 2.39], "LDA": [2.59, 2.76]}, "energy_stored_in_each_field_J_per_cm3": {"r²SCAN+rVV10": [1.4, 1.84], "PBEsol": [1.11, 1.21], "LDA": [1.27, 1.4]}}, "soft_mode_along_a_b_c_per_cm": {"r²SCAN+rVV10": [80, 221, 221], "PBEsol": [111, 232, 204], "LDA": [74, 196, 74]}, "its_share_of_the_ions'_permittivity": {"r²SCAN+rVV10": [0.12, 0.16, 0.1], "PBEsol": [0.1, 0.19, 0.09], "LDA": [0.09, 0.1, 0.23]}, "the_cell's_lowest_and_highest_optical_vibration_per_cm": {"PBEsol": [56, 1070]}, "gap_eV": {"r²SCAN+rVV10": 2.72, "PBEsol": 2.56, "LDA": 2.3, "HSE06": 3.87, "dielectric-dependent hybrid": 4.16}, "dielectric-dependent_hybrid's_share_of_exact_exchange": 0.2, "space_group": {"r²SCAN+rVV10": "P1, with a polar distortion", "PBEsol": "P1, with a polar distortion", "LDA": "P1, with a polar distortion"}, "a_b_c_A": {"r²SCAN+rVV10": [3.824, 3.873, 10.255], "PBEsol": [3.903, 3.838, 10.419], "LDA": [3.775, 3.836, 10.16]}, "angles_deg": {"r²SCAN+rVV10": [93.7, 94.9, 89.1], "PBEsol": [94.0, 94.6, 89.1], "LDA": [93.5, 94.9, 89.4]}, "volume_per_formula_unit_A3": {"r²SCAN+rVV10": 37.75, "PBEsol": 38.8, "LDA": 36.59}, "mean_polar_shift_of_Ti_along_a_b_c_A": {"r²SCAN+rVV10": [0.095, 0.069, -0.039], "PBEsol": [0.135, 0.083, 0.006], "LDA": [0.084, 0.07, -0.048]}, "polarisation_of_the_ions'_shifts_by_formal_charges_uC_per_cm2": {"r²SCAN+rVV10": 62.8, "PBEsol": 66.2, "LDA": 63.2}, "what_explains_them_in_r²SCAN+rVV10": {"by_element": {"Ti": {"mean_bond_A": 1.905, "shortest_bond_A": 1.74, "coordination": 5.0, "largest_shift_A": 0.62, "mean_PBEsol_born_charge_along_a_b_c_e": [5.99, 5.02, 4.81]}, "La": {"mean_bond_A": 2.429, "shortest_bond_A": 2.286, "coordination": 6.0, "largest_shift_A": 0.49, "mean_PBEsol_born_charge_along_a_b_c_e": [4.77, 4.3, 4.36]}, "P": {"mean_bond_A": 1.537, "shortest_bond_A": 1.515, "coordination": 4.0, "largest_shift_A": 1.65, "mean_PBEsol_born_charge_along_a_b_c_e": [3.95, 3.2, 4.38]}, "O": {"largest_shift_A": 1.26, "mean_PBEsol_born_charge_along_a_b_c_e": [-2.79, -2.35, -2.35]}}, "framework's_bonds": {"ideal": 48, "lost": 5, "new": 2}, "valence_edge": {"over_the_mean_potential_at_the_oxygen_cores_eV": 122.57, "elements'_shares": {"O": 0.95}}, "conduction_edge": {"over_the_mean_potential_at_the_oxygen_cores_eV": 125.29, "elements'_shares": {"Ti": 0.96}}}, "changes": {"from": "anatase TiO₂, stress-free", "1000 over the mean static permittivity": {"r²SCAN+rVV10": 14.7, "PBEsol": 23.2, "LDA": 16.6, "methods_agree_on_the_sign": "yes"}, "the permittivity between fields of ±1 MV/cm along the most polarisable axis": {"r²SCAN+rVV10": -19.5, "PBEsol": -35.4, "LDA": -21.9, "methods_agree_on_the_sign": "yes"}, "the gap, in eV": {"r²SCAN+rVV10": 0.17, "PBEsol": 0.42, "LDA": 0.19, "HSE06": 0.18, "dielectric-dependent hybrid": 0.66, "methods_agree_on_the_sign": "yes"}}, "r²SCAN+rVV10_structure": {"cell_A": [[3.848, 3.898, -0.295], [3.793, -3.843, -0.041], [0.421, 0.321, -10.241]], "fractional_positions": {"Ti": "0.0412 0.5071 0.5465; 0.1853 0.2768 0.2178; 0.9779 0.9703 0.9719; 0.2970 0.7375 0.7616; 0.7503 0.2396 0.7622; 0.5119 0.5042 0.0006", "La": "0.5316 0.0460 0.4664", "P": "0.0021 0.8117 0.2961", "O": "0.9822 0.5665 0.2278; 0.0485 0.4551 0.7272; 0.0167 0.9752 0.7935; 0.8472 0.0210 0.2472; 0.1801 0.2152 0.0447; 0.1999 0.3119 0.4280; 0.5428 0.9790 0.7229; 0.2664 0.9189 0.2808; 0.2893 0.7438 0.5736; 0.2427 0.7349 0.9577; 0.5145 0.4863 0.8045; 0.7403 0.3372 0.5751; 0.7311 0.7387 0.0146; 0.8995 0.7700 0.4425; 0.7308 0.2310 0.9511; 0.4707 0.4220 0.1858"}}, "notes_on_the_results": {"doubts": ["The anatase cell ends in another form in PBEsol than in the LDA, so their values are for different structures, in which some distances differ by about 0.5 Å or more, even at one volume.", "From some starts the learned potential relaxed the anatase cell into another structure, which it put about 94 meV per formula unit lower, so that cell is probably only metastable.", "The anatase cell is partly rebuilt, since in r²SCAN+rVV10, PBEsol and the LDA its framework has 2 bonds that the ideal phase lacks."]}, "run_times": ["a search with the learned potential PET-MAD (24 atoms): 167 s on 16 vCPUs (Intel Xeon).", "PBEsol relaxation in VASP, 5 runs (24 atoms): 178 to 690 s each on 16 vCPUs (AMD EPYC, Intel Xeon).", "PBEsol forces on displaced atoms in VASP, 6 runs (24 atoms): 997 to 1,369 s each on 16 vCPUs (AMD EPYC).", "r²SCAN+rVV10 relaxation in VASP (24 atoms): 1,166 s on 16 vCPUs (AMD EPYC).", "PBEsol permittivity and Born charges by perturbation theory in VASP, 2 runs (24 atoms): 725 to 829 s each on 16 vCPUs (AMD EPYC).", "r²SCAN+rVV10 forces on displaced atoms in VASP, 6 runs (24 atoms): 988 to 1,453 s each on 16 vCPUs (AMD EPYC, Intel Xeon).", "LDA relaxation in VASP (24 atoms): 568 s on 16 vCPUs (AMD EPYC).", "LDA forces on displaced atoms in VASP, 6 runs (24 atoms): 85 to 654 s each on 16 vCPUs (AMD EPYC, Intel Xeon).", "r²SCAN+rVV10 relaxation under constant forces in VASP, 2 runs (24 atoms): 1,067 to 1,145 s each on 16 vCPUs (AMD EPYC).", "r²SCAN+rVV10 levels on a fine mesh in VASP (24 atoms): 568 s on 16 vCPUs (AMD EPYC).", "PBEsol relaxation under constant forces in VASP, 2 runs (24 atoms): 238 to 246 s each on 16 vCPUs (AMD EPYC).", "PBEsol levels on a fine mesh in VASP, 2 runs (24 atoms): 273 to 334 s each on 16 vCPUs (AMD EPYC).", "LDA permittivity and Born charges by perturbation theory in VASP (24 atoms): 602 s on 16 vCPUs (AMD EPYC).", "LDA relaxation under constant forces in VASP, 2 runs (24 atoms): 180 to 214 s each on 16 vCPUs (AMD EPYC).", "LDA levels on a fine mesh in VASP (24 atoms): 220 s on 16 vCPUs (Intel Xeon).", "HSE06 single point in VASP (24 atoms): 563 s on 32 vCPUs (Intel Xeon).", "dielectric-dependent hybrid single point in VASP (24 atoms): 698 s on 32 vCPUs (AMD EPYC).", "a relaxation with the learned potential PET-MAD (24 atoms): 56 s on 8 vCPUs (AMD EPYC)."]}